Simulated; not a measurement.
{"formula": "AgMnP2O7", "space_group": "P2_1/c", "property": "Bader charges", "method": {"name": "r²SCAN+U (U = 1.7 eV on Mn), with Bader's analysis of the density", "program": "our DFT code", "known_error": "In our tests on over 100 crystals, our DFT code's and VASP's mean charges of an element differed by 0.01 e in the median, and by about 0.3 e at most, in perchlorates, where our DFT code's match a calculation with all the electrons."}, "notes": ["Sites are numbered by element in the order of the structure's list, and are given only where an element's atoms differ by 0.05 e or more.", "A Bader charge is not an oxidation state: in a salt it's usually smaller, and in an alloy it also counts how the atoms share the space.", "Our own script averages the atoms' charges, and gives any maximum of the density on a bond between two like atoms of a non-metal or metalloid to those atoms.", "The remaining notes are on the crystal's structure and ground state.", "In our tests on oxides, the gap in r²SCAN with a U missed measured ones by 0.5 eV on average, and was about as often too wide as too narrow.", "r²SCAN+U can choose the wrong magnetic order, or give one to a crystal that really has none."], "caution": "The crystal's structure or ground state is in some doubt; see the notes after the results.", "values": {"mean_charges_e": {"Ag": 0.77, "Mn": 1.98, "P": 3.88, "O": -1.5}, "charges_of_unlike_sites_e": {"O1": -1.48, "O2": -1.51, "O3": -1.46, "O4": -1.45, "O5": -1.53, "O6": -1.61, "O7": -1.47}, "mean_basin_volumes_Å3": {"Ag": 19.4, "Mn": 7.8, "P": 2.8, "O": 14.1}}, "structure": {"cell": {"a": 7.321, "b": 8.099, "c": 9.642, "beta": 113.3}, "sites": [["Ag", "4e", 0.2103, 0.025, 0.1903], ["Mn", "4e", 0.2374, 0.0069, 0.7485], ["P", "4e", 0.1719, 0.7055, 0.9605], ["P", "4e", 0.4226, 0.2392, 0.0379], ["O", "4e", 0.0419, 0.5775, 0.8505], ["O", "4e", 0.1276, 0.6163, 0.4108], ["O", "4e", 0.1844, 0.6865, 0.122], ["O", "4e", 0.2942, 0.199, 0.8731], ["O", "4e", 0.3183, 0.143, 0.6002], ["O", "4e", 0.3867, 0.6629, 0.9609], ["O", "4e", 0.4947, 0.0823, 0.1345]], "relaxed_in": "r²SCAN+U (U = 1.7 eV on Mn)", "starting_structure": "a guess, made by putting other elements into another crystal's structure, and relaxing or resizing it with learned potentials"}, "ground_state": {"method": "r²SCAN+U", "program": "our DFT code", "energy_above_hull_meV_per_atom": 0, "magnetic_order": "ferromagnetic", "kind_of_order_is_decided_in_this_method": false}, "notes_on_the_results": {"notes": ["The remaining notes are on the crystal's structure and ground state.", "The magnetic order is undecided, since the lowest states are too close to rank with confidence.", "The gap depends on the order: in r²SCAN+U and on the same k-points, another state, with opposed spins and no net moment, has a gap that is 0.15 eV wider."]}, "run_times": {"this_property": ["Our DFT code, r²SCAN+U single point with Bader charges (44 atoms, 72 k-points, spin-polarised): 1.8 min on 16 vCPUs (AMD EPYC)."]}}